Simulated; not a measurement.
{"series": "Binding of H₃SiO₄⁻, to give Ce(IV) with n × silicate, at a net charge of +4 − n", "what_changes": "the number of ligands, n", "about": "These values are gathered from the members' own records, and the series may have further members that aren't given here. A pair of members is compared in the methods that have both. The methods disagree on it if two put it in opposite orders, each by more than any stated margin, and it's otherwise too close to tell if one is within that margin. Signs are counted likewise. A percentage is null where the mean size is within the margin. Agreement between methods doesn't show that they're right.", "quantities": [{"quantity": "log₁₀ K of binding, with 12 outer waters", "methods_and_checks": ["Single points in def2-TZVPD and SMD water, with any CCSD(T) in a local approximation (DLPNO) and near its basis limit, on B3LYP-D4's structures and vibrations of the lowest forms that a learned potential proposed, at 25 °C. Any CCSD(T) has ωB97M-V's outer waters. All methods share their arrangements, which scatter by about 6 kJ/mol a solute, so small differences between members may be chance. Against 553 binding constants that were measured, or follow from measured constants, ωB97M-V's values with 12 outer waters were 2.5 powers of ten off on average (50% of their mean size), with a mean error of +1.8. The other methods' average misses were: PBE0-D3(BJ) 3.3, r²SCAN-D4 2.9, CCSD(T) 2.5 (on 131). Between like-charged cases that differ only in the ion or the ligand, the 2741 changes were off by 67% of their measured mean size, and 92% of the 1754 of a power of ten or more had the right sign. Within one oxidation state, the 2708 changes were off by 67% of their measured mean size, and 92% of the 1736 of a power of ten or more had the right sign. The check of ωB97M-V, whose marks were 2 powers of ten, 50% and 85%, was missed."], "members": [{"member": "n = 1", "note": "[Ce(H₂O)₉]⁴⁺ + H₃SiO₄⁻ ⇌ [Ce(H₃SiO₄)(H₂O)₇]³⁺ + 2 H₂O.", "ωB97M-V": 7.9, "PBE0-D3(BJ)": 10.5, "r²SCAN-D4": 7.5}, {"member": "n = 2", "note": "[Ce(H₃SiO₄)(H₂O)₇]³⁺ + H₃SiO₄⁻ ⇌ [Ce(H₃SiO₄)₂(H₂O)₆]²⁺ + H₂O.", "ωB97M-V": 9.2, "PBE0-D3(BJ)": 9.8, "r²SCAN-D4": 8.3}], "agreement": {"margin": 0.5, "all methods": {"on_each_member's_sign": {"agree": 2, "disagree": 0}, "on_each_pair's_order": {"agree": 0, "disagree": 1}}, "PBE0-D3(BJ) against ωB97M-V": {"on_each_member's_sign": {"agree": 2, "disagree": 0}, "on_each_pair's_order": {"agree": 0, "disagree": 1}, "mean_difference": 1.6, "mean_absolute_difference_as_percent_of_the_mean_size": 18.7, "mean_absolute_difference_in_changes_between_members_as_percent_of_their_mean_size": 153.8}, "r²SCAN-D4 against ωB97M-V": {"on_each_member's_sign": {"agree": 2, "disagree": 0}, "on_each_pair's_order": {"agree": 1, "disagree": 0}, "mean_difference": -0.65, "mean_absolute_difference_as_percent_of_the_mean_size": 7.6, "mean_absolute_difference_in_changes_between_members_as_percent_of_their_mean_size": 38.5}}}, {"quantity": "log₁₀ K of binding, with no outer waters", "methods_and_checks": ["Single points in def2-TZVPD and SMD water, with any CCSD(T) in a local approximation (DLPNO) and near its basis limit, on B3LYP-D4's structures and vibrations of the lowest forms that a learned potential proposed, at 25 °C. Each species' form was chosen by ωB97M-V, allowing for outer waters, and so needn't be its lowest without them, or in another method. Against 553 binding constants that were measured, or follow from measured constants, ωB97M-V's values with no outer waters were 9.3 powers of ten off on average (185% of their mean size), with a mean error of +9.3. The other methods' average misses were: PBE0-D3(BJ) 10.0, r²SCAN-D4 10.1, LC-ωPBE-D3(BJ) 10.4, CCSD(T) 9.1 (on 188). Between like-charged cases that differ only in the ion or the ligand, the 2741 changes were off by 121% of their measured mean size, and 93% of the 1754 of a power of ten or more had the right sign. Within one oxidation state, the 2708 changes were off by 120% of their measured mean size, and 93% of the 1736 of a power of ten or more had the right sign. The check of ωB97M-V, whose marks were 2 powers of ten, 50% and 85%, was missed."], "members": [{"member": "n = 1", "note": "[Ce(H₂O)₉]⁴⁺ + H₃SiO₄⁻ ⇌ [Ce(H₃SiO₄)(H₂O)₇]³⁺ + 2 H₂O.", "ωB97M-V": 24.5, "PBE0-D3(BJ)": 26.8, "r²SCAN-D4": 24.7, "LC-ωPBE-D3(BJ)": 27.3}, {"member": "n = 2", "note": "[Ce(H₃SiO₄)(H₂O)₇]³⁺ + H₃SiO₄⁻ ⇌ [Ce(H₃SiO₄)₂(H₂O)₆]²⁺ + H₂O.", "ωB97M-V": 20.0, "PBE0-D3(BJ)": 21.2, "r²SCAN-D4": 21.0, "LC-ωPBE-D3(BJ)": 20.8}], "agreement": {"margin": 0.5, "all methods": {"on_each_member's_sign": {"agree": 2, "disagree": 0}, "on_each_pair's_order": {"agree": 1, "disagree": 0}}, "PBE0-D3(BJ) against ωB97M-V": {"on_each_member's_sign": {"agree": 2, "disagree": 0}, "on_each_pair's_order": {"agree": 1, "disagree": 0}, "mean_difference": 1.75, "mean_absolute_difference_as_percent_of_the_mean_size": 7.9, "mean_absolute_difference_in_changes_between_members_as_percent_of_their_mean_size": 24.4}, "r²SCAN-D4 against ωB97M-V": {"on_each_member's_sign": {"agree": 2, "disagree": 0}, "on_each_pair's_order": {"agree": 1, "disagree": 0}, "mean_difference": 0.6, "mean_absolute_difference_as_percent_of_the_mean_size": 2.7, "mean_absolute_difference_in_changes_between_members_as_percent_of_their_mean_size": 17.8}, "LC-ωPBE-D3(BJ) against ωB97M-V": {"on_each_member's_sign": {"agree": 2, "disagree": 0}, "on_each_pair's_order": {"agree": 1, "disagree": 0}, "mean_difference": 1.8, "mean_absolute_difference_as_percent_of_the_mean_size": 8.1, "mean_absolute_difference_in_changes_between_members_as_percent_of_their_mean_size": 44.4}}}, {"quantity": "the product's shortest bond from the centre to that ligand, in Å", "methods_and_checks": ["B3LYP-D4 in C-PCM water, with no outer waters. Each species' form was chosen by ωB97M-V, allowing for outer waters, and so needn't be its lowest without them, or in another method."], "members": [{"member": "n = 1", "note": "In [Ce(H₃SiO₄)(H₂O)₇]³⁺.", "B3LYP-D4": 2.079}, {"member": "n = 2", "note": "In [Ce(H₃SiO₄)₂(H₂O)₆]²⁺.", "B3LYP-D4": 2.113}]}]}